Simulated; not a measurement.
{"material": "amorphous Nb₅₉Ta₄₁ oxide", "family": "optical oxide films and glasses", "design": {"base": "Ta", "second": "Nb", "second_percent": 59, "third": null, "third_percent": 0, "fourth": null, "fourth_percent": 0}, "nominal_atomic_percent": {"Nb": 16.86, "O": 71.43, "Ta": 11.71}, "method": "One cell of this glass, which learned potentials quenched from the melt and DFT then relaxed. One cell's values scatter about the glass's. Springs kept the hot anions from pairing. So fast a quench leaves more disorder than a real glass has, and the composition may really crystallise or unmix. VASP then calculated the cells in r²SCAN+rVV10 at one k-point, without spin. A cell counts as relaxed if no force is over 0.15 eV/Å. A learned potential proposes how the ions follow a strain or a field, and directions in which it slides are pinned. That can leave one cell's modulus a fifth too high. The moduli are Voigt's averages, an upper bound. Neighbours are counted within 1.32 times the cation's usual distance to its three nearest anions, and their means are over the cations. The mean bond length averages each kind of bond's median. The formation energy is from the elements' crystals and molecules, whose runs had their own cutoff and k-meshes, with no correction. The electrons' responses are plain r²SCAN's. The spectrum is of independent electrons on a finer mesh, with the empty bands raised by HSE06's shift. Tauc's line is fitted where α is 30,000 to 200,000 per cm, and no gap is given where it ends well below the cells' lowest transitions. The index is at 633 nm, from ε∞ in a finite field, with that spectrum's dispersion.", "check_against_measurements": {"summary": "Against measurements on dense films and bulk glasses of oxides and oxynitrides, this method's mean error, and its root-mean-square error in a change, were: density 1% low and 5% (45 cases); Young's modulus 18% low and 21% (29 cases); index 1% high and 3% (34 cases); dielectric constant κ 3% low and 37% (76 cases); Tauc gap 13% low and 23% (31 cases, and 1 with no value). Over amorphous materials of all sorts, they were 1% high and 2% for 50 bond lengths, and 1% high and 13% for 53 coordination numbers. No formation energy or thermal conductivity was compared.", "properties": {"density": {"bar": "met", "least_change_taken_as_resolved": "12%"}, "Young's modulus": {"bar": "missed, with an error in a change of 21% (23% among films), against a bar of 11% and 64% for predicting no change", "least_change_taken_as_resolved": "26%"}, "refractive index": {"bar": "missed, with an error in a change of 4.1% among films, against a bar of 3.5% and 19% for predicting no change", "least_change_taken_as_resolved": "7%"}, "dielectric constant κ": {"bar": "missed, with an error in a change of 37% (45% among films), against a bar of 15% and 90% for predicting no change", "least_change_taken_as_resolved": "57%"}, "Tauc gap": {"bar": "missed, with an error in a change of 23%, against a bar of 9% and 39% for predicting no change", "least_change_taken_as_resolved": "26%"}, "mean bond length": {"bar": "missed, with an error in a change of 2.7% among films, against a bar of 2% and 22% for predicting no change", "least_change_taken_as_resolved": "4%"}, "mean coordination number": {"bar": "missed, with an error in a change of 13% (15% among films), against a bar of 10% and 69% for predicting no change", "least_change_taken_as_resolved": "17%"}}}, "atoms_in_the_cell": {"Nb": 16, "O": 70, "Ta": 12}, "density_g_per_cm3": 5.935, "youngs_modulus_gpa": 94.477, "mean_coordination": 5.75, "mean_bond_length_angstrom": 1.972, "formation_energy_ev_per_atom": -2.936, "static_dielectric_constant": 22.005, "refractive_index": 2.196, "tauc_gap_ev": 4.327, "bulk_modulus_gpa": 72.844, "shear_modulus_gpa": 36.795, "electronic_dielectric_constant": 4.586, "hse06_gap_between_levels_at_gamma_ev": 4.316, "failures": [], "structure_from_the_learned_potential": {"cubic_cell_side_angstrom": 11.068, "positions_angstrom": {"Nb": [[9.916, 6.408, 7.245], [6.376, 9.845, 9.099], [10.49, 3.183, 7.074], [7.357, 9.401, 2.556], [6.803, 5.14, 5.922], [2.017, 8.207, 6.231], [9.994, 6.581, 10.799], [8.087, 2.417, 4.404], [2.489, 1.68, 4.959], [10.745, 4.939, 3.692], [4.236, 0.68, 10.485], [1.43, 0.791, 2.012], [1.544, 10.059, 8.805], [5.485, 1.046, 3.098], [7.464, 10.59, 5.956], [9.197, 0.484, 8.563]], "O": [[5.17, 5.801, 5.58], [9.142, 10.069, 6.712], [0.953, 9.993, 6.657], [4.502, 2.15, 9.426], [6.674, 2.987, 10.484], [9.033, 8.753, 2.262], [8.24, 6.849, 0.15], [10.842, 10.574, 9.036], [3.808, 4.601, 8.922], [4.205, 7.194, 10.88], [10.323, 9.409, 4.395], [1.478, 6.143, 10.22], [7.033, 2.277, 2.689], [7.726, 0.941, 7.494], [2.489, 0.447, 9.266], [1.675, 8.953, 10.315], [4.658, 7.642, 3.444], [5.22, 1.403, 1.171], [1.357, 4.283, 7.872], [5.228, 10.214, 3.101], [9.326, 3.64, 3.658], [3.47, 9.05, 5.366], [10.828, 5.013, 5.83], [9.88, 2.428, 8.909], [6.143, 5.442, 9.988], [0.904, 2.843, 5.755], [2.571, 8.557, 7.922], [8.176, 6.429, 6.555], [10.013, 7.22, 9.005], [8.24, 10.028, 9.283], [2.025, 2.501, 2.78], [5.919, 5.859, 1.641], [7.367, 9.346, 4.516], [4.255, 1.954, 3.982], [4.487, 10.068, 9.691], [2.599, 6.394, 6.248], [0.043, 7.548, 0.991], [0.687, 0.775, 4.342], [6.222, 9.838, 7.187], [1.596, 8.338, 3.843], [6.322, 0.369, 10.357], [0.937, 3.083, 10.22], [8.865, 1.12, 10.531], [6.387, 8.094, 9.566], [2.779, 11.036, 3.447], [0.038, 1.596, 1.038], [9.859, 4.754, 8.088], [7.152, 5.804, 4.072], [2.74, 0.635, 0.742], [6.571, 0.849, 4.799], [7.503, 0.02, 1.847], [2.972, 4.047, 0.416], [10.305, 6.667, 3.457], [9.004, 0.78, 4.821], [4.073, 4.59, 3.151], [2.954, 0.694, 6.264], [10.049, 4.744, 10.788], [6.669, 3.449, 5.079], [2.357, 6.273, 1.758], [0.494, 10.147, 2.035], [10.49, 1.163, 7.014], [8.939, 3.15, 6.134], [2.958, 8.877, 1.627], [3.324, 3.425, 5.774], [1.62, 4.939, 4.118], [0.133, 7.508, 6.447], [6.449, 4.122, 7.609], [6.369, 8.482, 1.293], [8.741, 2.944, 1.037], [0.399, 4.461, 2.038]], "Ta": [[2.481, 7.56, 0.348], [6.179, 6.922, 0.081], [3.436, 9.228, 3.454], [7.325, 1.7, 0.614], [10.171, 2.729, 10.859], [5.364, 5.95, 3.451], [10.962, 8.541, 2.823], [5.552, 3.861, 9.187], [2.424, 4.394, 2.183], [10.692, 10.854, 5.551], [1.984, 4.612, 6.037], [2.09, 4.456, 9.735]]}}, "structure_relaxed_by_dft": {"cubic_cell_side_angstrom": 11.016, "positions_angstrom": {"Nb": [[9.859, 6.424, 7.209], [6.303, 9.809, 9.025], [10.397, 3.19, 7.031], [7.355, 9.36, 2.505], [6.804, 5.1, 5.926], [2.034, 8.198, 6.157], [9.989, 6.551, 10.758], [7.977, 2.396, 4.323], [2.538, 1.739, 4.974], [10.679, 4.879, 3.686], [4.149, 0.663, 10.42], [1.396, 0.804, 2.037], [1.507, 10.002, 8.744], [5.266, 0.98, 3.126], [7.425, 10.51, 5.886], [9.111, 0.492, 8.517]], "O": [[5.194, 5.789, 5.565], [9.111, 10.035, 6.68], [0.953, 9.972, 6.614], [4.386, 2.15, 9.361], [6.509, 3.0, 10.504], [9.052, 8.701, 2.231], [8.227, 6.809, 0.139], [10.762, 10.547, 8.981], [3.749, 4.608, 8.842], [4.19, 7.139, 10.852], [10.281, 9.365, 4.388], [1.434, 6.087, 10.221], [6.863, 2.222, 2.654], [7.664, 0.954, 7.433], [2.46, 0.448, 9.16], [1.646, 8.905, 10.263], [4.676, 7.568, 3.422], [5.106, 1.295, 1.188], [1.267, 4.296, 7.865], [5.314, 10.054, 3.098], [9.277, 3.571, 3.596], [3.536, 9.067, 5.359], [10.759, 5.013, 5.805], [9.803, 2.44, 8.858], [6.107, 5.426, 9.866], [0.896, 2.843, 5.722], [2.548, 8.517, 7.876], [8.108, 6.453, 6.539], [10.025, 7.204, 8.985], [8.16, 9.98, 9.242], [2.058, 2.502, 2.788], [5.957, 5.796, 1.619], [7.402, 9.255, 4.478], [4.297, 2.127, 4.094], [4.424, 9.969, 9.675], [2.638, 6.396, 6.169], [0.111, 7.51, 1.018], [0.811, 0.709, 4.27], [6.174, 9.78, 7.108], [1.646, 8.339, 3.892], [6.237, 0.407, 10.26], [0.916, 3.013, 10.189], [8.772, 1.135, 10.48], [6.354, 8.056, 9.493], [3.106, 0.094, 3.347], [10.998, 1.609, 1.126], [9.732, 4.767, 8.033], [7.197, 5.677, 4.056], [2.638, 0.636, 0.694], [6.502, 0.799, 4.729], [7.54, 0.005, 1.774], [2.982, 4.025, 0.427], [10.281, 6.627, 3.47], [8.961, 0.779, 4.763], [4.083, 4.554, 3.168], [2.981, 0.674, 6.225], [10.003, 4.715, 10.715], [6.589, 3.391, 5.044], [2.362, 6.257, 1.796], [0.556, 10.089, 2.073], [10.433, 1.184, 6.962], [8.857, 3.165, 6.068], [2.955, 8.849, 1.634], [3.314, 3.446, 5.908], [1.607, 4.873, 4.118], [0.163, 7.483, 6.413], [6.429, 4.024, 7.551], [6.364, 8.444, 1.246], [8.635, 2.954, 1.04], [0.4, 4.448, 2.018]], "Ta": [[2.456, 7.537, 0.363], [6.164, 6.877, 0.046], [3.521, 9.165, 3.45], [7.214, 1.684, 0.628], [10.076, 2.71, 10.824], [5.404, 5.873, 3.424], [10.932, 8.468, 2.831], [5.479, 3.826, 9.115], [2.426, 4.387, 2.201], [10.646, 10.836, 5.508], [1.96, 4.636, 6.061], [2.061, 4.405, 9.724]]}}, "run_times": ["melt and quench on the learned potential PET-MAD-S 1.6 (with VASP's single points, to correct its pressure), 6 runs (98 atoms): 3,402 to 9,031 s each on 4 vCPUs (AMD EPYC, Intel Xeon).", "r²SCAN+rVV10 relaxation in VASP, 6 runs (98 atoms): 606 to 1,140 s each on 16 vCPUs (AMD EPYC, Intel Xeon).", "r²SCAN response to a field in VASP, 4 runs (98 atoms): 2,530 to 7,591 s each on 16 vCPUs (AMD EPYC).", "r²SCAN+rVV10 force constants in VASP, 4 runs (98 atoms): 574 to 782 s each on 16 vCPUs (AMD EPYC, Intel Xeon).", "r²SCAN+rVV10 elastic constants in VASP, 6 runs (98 atoms): 989 to 1,496 s each on 16 vCPUs (AMD EPYC).", "HSE06 levels in VASP, 4 runs (98 atoms): 254 to 337 s each on 16 vCPUs (AMD EPYC).", "r²SCAN optical spectrum in VASP, 4 runs (98 atoms): 640 to 1,044 s each on 16 vCPUs (AMD EPYC).", "r²SCAN response to a field in VASP (again, by damped steps, as the Born charges had missed their sum rule) (98 atoms): 3,090 s on 16 vCPUs (Intel Xeon)."]}